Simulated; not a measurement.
{"formula": "Na2CuHgBr6", "space_group": "P1", "property": "Bader charges", "method": {"name": "r²SCAN+U+rVV10 (U = 3 eV on Cu), with Bader's analysis of the density", "program": "our DFT code", "known_error": "In our tests on over 100 crystals, our DFT code's and VASP's mean charges of an element differed by 0.01 e in the median, and by about 0.3 e at most, in perchlorates, where our DFT code's match a calculation with all the electrons."}, "notes": ["Sites are numbered by element in the order of the structure's list, and are given only where an element's atoms differ by 0.05 e or more.", "A Bader charge is not an oxidation state: in a salt it's usually smaller, and in an alloy it also counts how the atoms share the space.", "Our own script averages the atoms' charges, and gives any maximum of the density on a bond between two like atoms of a non-metal or metalloid to those atoms.", "The values leave out spin–orbit coupling.", "The remaining notes are on the crystal's structure and ground state.", "In our tests on five chlorides and bromides, the gap in r²SCAN with a U was up to 1.5 eV too narrow.", "r²SCAN+U+rVV10 can choose the wrong magnetic order, or give one to a crystal that really has none."], "values": {"mean_charges_e": {"Na": 0.87, "Cu": 0.81, "Hg": 0.73, "Br": -0.55}, "charges_of_unlike_sites_e": {"Br1": -0.57, "Br2": -0.48, "Br3": -0.58, "Br4": -0.58, "Br5": -0.48, "Br6": -0.6}, "mean_basin_volumes_Å3": {"Na": 9.7, "Cu": 12.7, "Hg": 22.8, "Br": 37.2}}, "structure": {"cell": {"a": 6.845, "b": 7.101, "c": 7.303, "alpha": 67.04, "beta": 64.49, "gamma": 64.53}, "sites": [["Na", "1a", 0, 0, 0], ["Na", "1a", 0.4579, 0.5271, 0.5273], ["Cu", "1a", 0.6723, 0.6806, 0.9511], ["Hg", "1a", 0.1819, 0.2007, 0.4248], ["Br", "1a", 0.3119, 0.6016, 0.1703], ["Br", "1a", 0.407, 0.0962, 0.6681], ["Br", "1a", 0.5852, 0.8982, 0.1855], ["Br", "1a", 0.7614, 0.4358, 0.7479], ["Br", "1a", 0.9143, 0.2946, 0.2284], ["Br", "1a", 1.0073, 0.7936, 0.7197]], "relaxed_in": "r²SCAN+U+rVV10 (U = 3 eV on Cu)", "starting_structure": "a calculated one from the Alexandria database"}, "ground_state": {"method": "r²SCAN+U+rVV10", "program": "our DFT code", "energy_above_hull_meV_per_atom": 53, "magnetic_order": "antiferromagnetic"}, "run_times": {"this_property": ["Our DFT code, r²SCAN+U+rVV10 single point with Bader charges (20 atoms, 72 k-points, spin-polarised): 2.4 min on 16 vCPUs (Intel Xeon)."]}}